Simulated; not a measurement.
{"formula": "Cs2LiPS4", "space_group": "Fddd", "property": "spin–orbit splittings at the band edges", "method": {"name": "r²SCAN with spin–orbit coupling", "program": "dft", "known_error": "In our tests on 11 semiconductors with no atom heavier than tellurium, r²SCAN's split-off energies were typically 5% under the measured ones (in Carrier and Wei, arXiv:cond-mat/0403409), while its gaps are usually too narrow, and its spin splittings have had only one test against measurement (Sakano et al., arXiv:1205.3005)."}, "notes": ["The bands, and so the gap, were made self-consistent with spin–orbit coupling, with no atom moved.", "The crystal has an inversion, which with time reversal keeps every level twofold, so no band's spins are split.", "The remaining notes are on the crystal's structure and ground state.", "The gap in r²SCAN+rVV10 is typically 20 to 30% too narrow, by our tests."], "caution": "The crystal's structure or ground state is in some doubt; see the notes after the results.", "structure": {"origin_choice": 2, "cell": {"a": 5.8, "b": 13.316, "c": 24.214}, "sites": [["Cs", "16g", 0.125, 0.125, 0.3008], ["Li", "8a", 0.125, 0.125, 0.125], ["P", "8b", 0.125, 0.125, 0.625], ["S", "32h", 0.0822, 0.2868, 0.8264]], "relaxed_in": "r²SCAN+rVV10", "starting_structure": "a calculated one from the Alexandria database"}, "values": {"r²SCAN_gap_without_the_coupling_eV": 3.11, "r²SCAN_gap_with_the_coupling_eV": 3.11, "valence_top_at": "Γ", "conduction_bottom_at": "Γ", "valence_spin_splitting_meV": 0, "valence_spin_splitting_coefficient_α_eV_Å": 0, "conduction_spin_splitting_meV": 0, "conduction_spin_splitting_coefficient_α_eV_Å": 0}, "ground_state": {"method": "r²SCAN+rVV10", "program": "dft", "energy_above_hull_meV_per_atom": 29, "magnetic_order": "none"}, "notes_on_the_results": {"notes": ["Without the coupling, neither edge is a threefold level that lies clear of the other bands, so no split-off energy is given.", "The remaining notes are on the crystal's structure and ground state.", "The crystal lies 29 meV per atom above another structure of this formula, one from our own calculations in space group C2/c."]}, "run_times": {"this_property": ["r²SCAN single point, 2 runs (16 atoms): 11 s (20 k-points) and 22 s (120 k-points) on 4 vCPUs (Intel Xeon).", "r²SCAN single point with band energies (16 atoms, 20 k-points, bands at 42 k-points): 8 s on 16 vCPUs (Intel Xeon).", "r²SCAN single point with band energies (16 atoms, 20 k-points, bands at 4 k-points): 17 s on 4 vCPUs (Intel Xeon).", "r²SCAN+SOC single point with band energies (16 atoms, 20 k-points, with a search for the band edges over many further k-points): 11 s on 16 vCPUs (AMD EPYC).", "Together these used 8.4 vCPU-minutes."]}}